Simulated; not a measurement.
{"formula": "Na2MgFeF7", "space_group": "Imma", "property": "magnetic ground state among collinear orders", "method": {"name": "r²SCAN+U (U = 2.5 eV on Fe)", "program": "dft", "known_error": "On oxides and halides with a U in our tests, it told rightly whether a magnet has a net moment or is an antiferromagnet in 158 of 184, missed measured ordered moments by 0.3 μB on average, and gave an order to 10 of 11 that really have none. Its competing phases and elements may have used any of our builds. Put on one zero, their energies agreed within 0.13 meV per atom in nine of ten, but about one magnetic run in fifty ended in another state."}, "notes": ["The moments are spins alone, and a site's is that within a sphere whose radius is about 0.4 of its atom's shortest bond.", "A label such as F2 counts that element's sites, in the structure's order.", "In our tests on five chlorides and bromides, the gap in r²SCAN with a U was up to 1.5 eV too narrow. We have tested no fluoride, whose gap may be several eV too narrow."], "caution": "Some of these results are doubtful; see the notes after them.", "structure": {"cell": {"a": 7.18, "b": 10.248, "c": 7.431}, "sites": [["Na", "4a", 0, 0, 0], ["Na", "4c", 0.25, 0.25, 0.25], ["Mg", "4d", 0.25, 0.25, 0.75], ["Fe", "4b", 0, 0, 0.5], ["F", "4e", 0, 0.25, 0.8414], ["F", "8h", 0, 0.0927, 0.2687], ["F", "16j", 0.2, 0.1165, 0.5654]], "relaxed_in": "r²SCAN+U (U = 2.5 eV on Fe)", "starting_structure": "a calculated one from the Materials Project"}, "values": {"magnetic_order": "antiferromagnetic", "kind_of_order_is_decided_in_this_method": true, "net_moment_μB_per_formula_unit": 0.0, "site_moments_μB": {"Fe": [4.1, -4.1], "F2": [0.09, -0.09], "F3": [0.08, -0.08]}, "list_of_orders": [{"order": "the ground state's order (spins opposed in all of the Fe–Fe pairs at 5.12 Å and all at 5.17 Å)", "energy_meV_per_magnetic_atom": -0.8}, {"order": "spins opposed in all of the Fe–Fe pairs at 5.12 Å and half at 5.17 Å", "energy_meV_per_magnetic_atom": -0.6}, {"order": "spins opposed in all of the Fe–Fe pairs at 5.12 Å and none at 5.17 Å", "energy_meV_per_magnetic_atom": -0.6}, {"order": "spins opposed in half of the Fe–Fe pairs at 5.12 Å and half at 5.17 Å", "energy_meV_per_magnetic_atom": -0.4}, {"order": "parallel spins", "energy_meV_per_magnetic_atom": 0}]}, "ground_state": {"method": "r²SCAN+U", "program": "dft", "energy_above_hull_meV_per_atom": 2}, "notes_on_the_results": {"notes": ["By their coarse meshes of k-points, the list's energies can be several meV off.", "The lowest orders that were compared lie within 1 meV per magnetic atom of each other, so in this method the crystal would order only below about 10 K, if at all, unless other pairs of spins couple more strongly.", "Spins are opposed in all of the Fe–Fe pairs at 5.12 Å and in all at 5.17 Å. The spins form alternating (011) layers, 3.0 Å apart.", "This is the lowest state found from eight collinear starts. The list's distances and energies, per Fe, are from rougher runs with fewer k-points, on the structure relaxed from parallel spins. With the full k-points, and relaxed only where that promised a gain, this state lies 0.8 meV per Fe below parallel spins. Relaxing this order promised next to no gain, so its structure is the one to which the parallel start relaxed. The list leaves out further states, from −0.2 up."]}}